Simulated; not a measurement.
{"formula": "Na3Cr(PO4)2", "space_group": "C2/m", "property": "band gap", "method": {"name": "HSE06, without phonons or spin–orbit coupling", "program": "dft", "known_error": "In our tests on 44 magnetic insulators of 3d metals, HSE06 missed the measured gap, mostly an edge of absorption, by 0.7 eV on average, and was usually too wide."}, "notes": ["Whether the gap is direct is judged in the zone of the magnetic cell, which is twice as large as the crystal's primitive cell and folds its bands.", "Excitations within a partly filled d shell can absorb light far below this gap.", "The remaining notes are on the crystal's structure and ground state.", "r²SCAN+U can choose the wrong magnetic order, or give one to a crystal that really has none."], "structure": {"cell": {"a": 8.423, "b": 5.304, "c": 6.969, "beta": 90.79}, "sites": [["Na", "2a", 0, 0, 0], ["Na", "4i", 0.3064, 0, 0.7751], ["Cr", "2c", 0, 0, 0.5], ["P", "4i", 0.3467, 0, 0.2841], ["O", "4i", 0.2301, 0, 0.451], ["O", "4i", 0.2607, 0, 0.093], ["O", "8j", 0.0436, 0.2624, 0.7032]], "relaxed_in": "r²SCAN+U (U = 1 eV on Cr)", "starting_structure": "a calculated one, made by putting other elements into a structure from the Materials Project or the Crystallography Open Database and relaxing it with the learned potential PET-OMat"}, "values": {"band_gap_eV": 4.97, "gap_type": "indirect", "least_direct_gap_eV": 5.02, "sizes_of_the_largest_moments_within_atomic_spheres_μB": {"Cr": 2.47}}, "ground_state": {"method": "r²SCAN+U", "program": "dft", "energy_above_hull_meV_per_atom": 0, "band_gap_eV": 3.42, "magnetic_order": "antiferromagnetic"}, "run_times": {"this_property": ["HSE06 single point with band energies (28 atoms, 24 k-points, bands at 7 k-points, spin-polarised): 95 s on 16 vCPUs (Intel Xeon)."]}}